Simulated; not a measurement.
{"formula": "Ti5MnIr4", "space_group": "P4/mmm", "property": "magnetic ground state among collinear orders", "method": {"name": "r²SCAN", "program": "dft", "known_error": "On metals of V to Ni other than oxides and halides in our tests, it told rightly whether a magnet has a net moment or is an antiferromagnet in 82 of 96, made strong magnets' net moments 14% too large on average, and gave moments to 13 of 22 that have no magnetic order. Its competing phases and elements may have used any of our builds. Put on one zero, their energies agreed within 0.13 meV per atom in nine of ten, but about one magnetic run in fifty ended in another state."}, "notes": ["The values leave out spin–orbit coupling."], "structure": {"cell": {"a": 2.971, "c": 16.401}, "sites": [["Ti", "1a", 0, 0, 0], ["Ti", "2g", 0, 0, 0.2093], ["Ti", "2g", 0, 0, 0.4128], ["Mn", "1d", 0.5, 0.5, 0.5], ["Ir", "2h", 0.5, 0.5, 0.1102], ["Ir", "2h", 0.5, 0.5, 0.3112]], "relaxed_in": "r²SCAN", "starting_structure": "a calculated one from the Alexandria database"}, "values": {"magnetic_order": "none", "kind_of_order_is_decided_in_this_method": true, "net_moment_μB_per_formula_unit": 0.0}, "ground_state": {"method": "r²SCAN", "program": "dft", "energy_above_hull_meV_per_atom": 36}, "notes_on_the_results": {"notes": ["No lower state came from starting with parallel or opposed spins."]}}